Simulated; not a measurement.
{"series": "SiCl2SiCl3* → SiCl3* + SiCl2* on C54-TiSi₂(111)", "what_changes": "the layer that covers the face", "about": "These values are gathered from the members' own records, and the series may have further members that aren't given here. A pair of members is compared in the methods that have both. The methods disagree on it if two put it in opposite orders, each by more than any stated margin, and it's otherwise too close to tell if one is within that margin. Signs are counted likewise. A percentage is null where the mean size is within the margin. Agreement between methods doesn't show that they're right.", "quantities": [{"quantity": "the top above the reactants, in eV", "methods_and_checks": ["Plane-wave PAW DFT. rev-vdW-DF2 made the structures and vibrations, from starts that learned potentials proposed, and r²SCAN+rVV10, optB88-vdW and RPBE are single points on those structures. optB88-vdW is close kin to rev-vdW-DF2, so their agreement shows little. RPBE has no dispersion, so it binds large fragments too weakly, to the slab and to each other. A star marks what is adsorbed. Energies are electronic, with no zero-point energy unless they say so. PET-MAD ran with D3 dispersion. A covered cell keeps its whole layer, and no barrier to getting through that is counted. Against 15 barriers of small molecules on Ru, Rh, Ir and NiAl, derived from measurements (three are those of functionals that match molecular beams, one of them RPBE), the mean absolute error was 0.41 eV (46% of the mean size) in rev-vdW-DF2, 0.50 (55%) in r²SCAN+rVV10, 0.35 (39%) in optB88-vdW and 0.16 (18%) in RPBE. On average rev-vdW-DF2 put the 7 from the gas 0.56 eV (77%) too low, the 5 splittings on the surface 0.29 eV (31%) too low and the 3 recombinations 0.28 eV (22%) too high. In rev-vdW-DF2, 29 differences between them of over 0.2 eV (0.87 on average) were 58% off, and 86% had the right sign. So rev-vdW-DF2 missed our pass mark (0.2 eV and 25%, with differences under 50% off and 85% right in sign). RPBE met it. Trends between faces are barely tested. No measured case had a halogen, a precursor or a large ligand, or was on Mo or a silicide. That check is of clean faces. Among spectators only two values were checked, water's binding among O on Ru and CO's barrier to burning among O on Rh (with 0.44 of a layer, against the measured 0.5), and the mean absolute error was 0.18 eV (20% of the mean size) in rev-vdW-DF2, 0.33 (37%) in r²SCAN+rVV10, 0.18 (21%) in optB88-vdW and 0.27 (30%) in RPBE. These are too few for a pass."], "members": [{"member": "none", "rev-vdW-DF2": 0.52, "r²SCAN+rVV10": 0.58, "optB88-vdW": 0.57, "RPBE": 0.61}, {"member": "Si*, 12 in the cell, or 8.8 a nm²", "note": "Its own record lists doubts.", "rev-vdW-DF2": 1.01, "r²SCAN+rVV10": 1.15, "optB88-vdW": 1.08, "RPBE": 1.27}], "agreement": {"margin": 0.05, "all methods but RPBE": {"on_each_member's_sign": {"agree": 2, "disagree": 0}, "on_each_pair's_order": {"agree": 1, "disagree": 0}}, "all methods": {"on_each_member's_sign": {"agree": 2, "disagree": 0}, "on_each_pair's_order": {"agree": 1, "disagree": 0}}, "r²SCAN+rVV10 against rev-vdW-DF2": {"on_each_member's_sign": {"agree": 2, "disagree": 0}, "on_each_pair's_order": {"agree": 1, "disagree": 0}, "mean_difference": 0.1, "mean_absolute_difference_as_percent_of_the_mean_size": 13.1, "mean_absolute_difference_in_changes_between_members_as_percent_of_their_mean_size": 16.3}, "optB88-vdW against rev-vdW-DF2": {"on_each_member's_sign": {"agree": 2, "disagree": 0}, "on_each_pair's_order": {"agree": 1, "disagree": 0}, "mean_difference": 0.06, "mean_absolute_difference_as_percent_of_the_mean_size": 7.8, "mean_absolute_difference_in_changes_between_members_as_percent_of_their_mean_size": 4.1}, "RPBE against rev-vdW-DF2": {"on_each_member's_sign": {"agree": 2, "disagree": 0}, "on_each_pair's_order": {"agree": 1, "disagree": 0}, "mean_difference": 0.175, "mean_absolute_difference_as_percent_of_the_mean_size": 22.9, "mean_absolute_difference_in_changes_between_members_as_percent_of_their_mean_size": 34.7}}}]}